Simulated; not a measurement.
{"formula": "CoRh3", "space_group": "Imm2", "property": "optical response and colour of a metal", "method": {"name": "r²SCAN", "program": "dft", "known_error": "In our tests on 21 metals, its reflectance near 633 nm missed the measured one by 4 percentage points in the median, but by 19 to 28 in copper, TiN and AuAl₂, and in an earlier test by 38 in VN."}, "notes": ["The spectrum is that of independent particles, without local fields or spin–orbit coupling. The free electrons' damping isn't calculated, but taken as 0.1 eV. The transitions between bands are smeared by 0.1 eV, and their lifetimes, which would smooth peaks and dips, are left out.", "A reflectance is a flat surface's at normal incidence, and the colour is that of its mirror reflection in daylight. They and ε are means over polarisations. The film is free-standing and has that mean ε, and the sunlight is AM1.5G. The sphere is far smaller than the wavelength, and a value for a range is a mean over photon energy.", "These are the figures of the magnetic order that is given, and can change much with that order. The plasma energy and colour can be far off if the moments are false.", "The lowest plasmon is taken as the first energy at which ε₁ rises through zero with an ε₂ under 2, or under 5 if that zero is sharp. The strongest peak of energy loss can lie far higher. Over 8 eV ε₁ often grazes zero, so the plasmon can be many eV wide, and another zero could have counted. Its energy hasn't been tested against measurement.", "The remaining notes are on the crystal's structure and ground state.", "r²SCAN puts the magnetic metals Cr, Fe and Co too low in energy beside many of their compounds, so one that has been made can seem unstable, most of all where that element is among its competing phases.", "r²SCAN can give a metal moments that are too large, or that the real one lacks, and can choose the wrong order."], "caution": "The crystal's structure or ground state is in some doubt; see the notes after the results.", "values": {"unscreened_plasma_energy_of_free_electrons_eV": 5.78, "least_unscreened_plasma_energy_over_polarisations_eV": 5.15, "polarisation_of_plasmon_and_onset": "along a", "lowest_plasmon_eV": 9.22, "interband_onset_eV": null, "reflectance_percent": {"450 nm": 72, "550 nm": 73, "633 nm": 74, "650 nm": 74}, "permittivity_at_633_nm": {"ε1": -20, "ε2": 39}, "interband_ε2": {"0.5 eV": 161, "0.75 eV": 80, "1 eV": 63, "1.25 eV": 63, "1.5 eV": 54, "2 eV": 37, "3 eV": 18, "5 eV": 5.9}, "plasmonic_quality_−ε1/ε2_at_633_nm": 0.52, "colour_CIELAB": {"L*": 88, "a*": 0, "b*": 1, "C*": 1}, "sunlight_absorbed_by_an_opaque_piece_percent": 26, "daylight_through_a_10_nm_film_percent": 10, "width_of_hyperbolic_range_eV": 0.0, "absorption_of_a_small_sphere_in_water_um2_per_um3": {"400 to 700 nm": 7.8, "700 to 1350 nm": 2.3}, "mean_interband_ε2_from_800_to_2500_nm": 75}, "structure": {"cell": {"a": 2.676, "b": 8.515, "c": 4.646}, "sites": [["Co", "2a", 0, 0, 0], ["Rh", "2b", 0, 0.5, 0.0044], ["Rh", "4d", 0, 0.2526, 0.6728]], "relaxed_in": "r²SCAN", "starting_structure": "a calculated one from the Alexandria database"}, "ground_state": {"method": "r²SCAN", "program": "dft", "energy_above_hull_meV_per_atom": 28, "magnetic_order": "ferromagnetic"}, "notes_on_the_results": {"notes": ["The free electrons' plasma energy is 5.78 eV (6.5 along a, 5.6 along b and 5.1 along c). The plasmon is given for light polarised along a, where the crystal conducts best. With the transitions between bands, the lowest plasmon lies at 9.22 eV, where that polarisation's ε₁ rises through zero and ε₂, with the free electrons' part, is 1.5.", "For light polarised along a, the ε₂ of the transitions between bands is already over 1 at 0.3 eV, the lowest energy that is looked at, so no onset is given. A clear window, in which it stays under 1 just above the plasmon, is looked for only where the plasmon lies under 5 eV.", "At 633 nm, depending on the polarisation, it reflects 74% along a, 75% along b and 72% along c, a contrast of 4 points by the unrounded values.", "The absorption of a small sphere of it in water has no strong, clear peak between 0.5 and 5 eV, but rises to 71 μm² per μm³ by 5 eV. The sphere's plasmon needs ε₁ near −3.5 and a small ε₂.", "The remaining notes are on the crystal's structure and ground state.", "Another structure of this formula, one built by analogy with a form of FeRh₃, in space group P6_3/mmc, lies 12 meV per atom below the crystal."]}, "run_times": {"this_property": ["r²SCAN single point with independent-particle optics (4 atoms, 4,096 k-points, 2,048-point k-mesh for the optics, 76 bands, k·p interpolation between the k-points, spin-polarised): 2.9 min on 16 vCPUs (Intel Xeon)."]}}